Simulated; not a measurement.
{"formula": "CaCu2V2O8", "space_group": "P2_1/c", "property": "relaxed structure and formation energy", "method": {"name": "r²SCAN", "program": "dft", "known_error": "On oxides and halides in our tests, it missed measured formation enthalpies by 0.07 eV per atom and volumes by 1% on average. Its competing phases and elements may have used any of our builds. Put on one zero, their energies agreed within 0.13 meV per atom in nine of ten, but about one magnetic run in fifty ended in another state."}, "notes": ["The hull is built from a list of measured and predicted phases of these elements, in the same method. Most of those were relaxed by a learned potential and then loosely by DFT, which in a few left the potential's cell as it was.", "In our tests the cohesive energies of 22 transition metals missed by 0.4 eV per atom on average, and a compound carries its elements' errors in proportion.", "A label such as Cu1 counts that element's sites, in the structure's order.", "The formation energy is relative to fcc Ca, fcc Cu, bcc V and O₂ molecules.", "r²SCAN can choose the wrong magnetic order, or give one to a crystal that really has none."], "caution": "Some of these results are doubtful; see the notes after them.", "values": {"formation_energy_eV_per_atom": -2.176, "energy_above_hull_meV_per_atom": 17, "cohesive_energy_eV_per_atom": 5.4, "band_gap_eV": 1.3, "gap_is_direct": false, "least_direct_gap_eV": 1.32, "density_g_per_cm3": 3.91, "volume_Å3_per_atom": 12.97, "magnetic_order": "antiferromagnetic", "kind_of_order_is_decided_in_this_method": true, "net_moment_μB_per_formula_unit": 0.0, "dimensions_of_bonding": 3, "is_polar": false, "nearest_neighbours_Å": {"V–O": 1.67, "Cu–O": 1.9, "Ca–O": 2.3}, "neighbours": {"Ca": "7 O at 2.30 to 2.67 Å", "Cu1": "5 O (4 at 1.91 to 1.96 and 1 at 2.62 Å)", "Cu2": "4 O at 1.90 to 1.95 Å [CuO₄, with angles of 87 to 166°]", "V1 and V2": "4 O at 1.67 to 1.77 Å [VO₄ tetrahedron, angles 102 to 114°]", "O1, O2, O3 and O7": "1 V at 1.71 to 1.74 Å, 1 Cu at 1.90 to 1.95 Å (V–O–Cu 108 to 134°) and 1 Ca at 2.30 to 2.44 Å", "O4": "1 V at 1.67 Å, 2 Ca at 2.30 and 2.42 Å and 1 Cu at 2.62 Å", "O5": "1 V at 1.69 Å and 1 Cu at 1.93 Å (V–O–Cu 151°)", "O6": "1 V at 1.77 Å and 2 Cu at 1.92 and 1.96 Å", "O8": "1 V at 1.71 Å, 1 Cu at 1.92 Å (V–O–Cu 134°) and 1 Ca at 2.67 Å"}, "shortest_distances_of_other_pairs_Å": {"Cu–V": 2.96, "Ca–V": 3.24, "Ca–Cu": 3.27, "Cu–Cu": 3.38, "Ca–Ca": 3.71, "V–V": 3.95}, "lowest_mixture_of_other_formulas": [{"formula": "Ca2V2O7", "space_group": "P-1", "share_of_atoms": 0.423, "formation_energy_eV_per_atom": -3.016, "structure_is_from": "the Materials Project"}, {"formula": "Cu2V2O7", "space_group": "C2/c", "share_of_atoms": 0.423, "formation_energy_eV_per_atom": -1.888, "structure_is_from": "the Materials Project"}, {"formula": "CuO", "space_group": "C2/c", "share_of_atoms": 0.154, "formation_energy_eV_per_atom": -0.771, "structure_is_from": "the Materials Project"}], "energy_above_that_mixture_meV_per_atom": 17}, "structure": {"cell": {"a": 6.507, "b": 8.648, "c": 12.073, "beta": 96.81}, "sites": [["Ca", "4e", 0.1615, 0.1729, 0.4828], ["Cu", "4e", 0.2462, 0.6812, 0.8468], ["Cu", "4e", 0.4046, 0.0539, 0.8631], ["V", "4e", 0.0805, 0.0362, 0.1693], ["V", "4e", 0.3899, 0.5948, 0.1396], ["O", "4e", 0.0114, 0.224, 0.1329], ["O", "4e", 0.1152, 0.0908, 0.8816], ["O", "4e", 0.1256, 0.0206, 0.3117], ["O", "4e", 0.1776, 0.5924, 0.0465], ["O", "4e", 0.3037, 0.5055, 0.6163], ["O", "4e", 0.3382, 0.6302, 0.2778], ["O", "4e", 0.4536, 0.2358, 0.4028], ["O", "4e", 0.5167, 0.5892, 0.8716]], "relaxed_in": "r²SCAN", "before_relaxation": {"source": "a calculated one from the Materials Project", "space_group": "P2_1/c", "cell": {"a": 6.613, "b": 8.788, "c": 12.361, "beta": 93.2}, "sites": [["Ca", "4e", 0.1348, 0.1672, 0.4633], ["Cu", "4e", 0.238, 0.6832, 0.852], ["Cu", "4e", 0.3938, 0.0522, 0.8665], ["V", "4e", 0.0925, 0.0371, 0.159], ["V", "4e", 0.3943, 0.591, 0.141], ["O", "4e", 0.0192, 0.2251, 0.1227], ["O", "4e", 0.1031, 0.0892, 0.887], ["O", "4e", 0.122, 0.0185, 0.2992], ["O", "4e", 0.1945, 0.5846, 0.0427], ["O", "4e", 0.3224, 0.5028, 0.6038], ["O", "4e", 0.3302, 0.6267, 0.2789], ["O", "4e", 0.44, 0.2332, 0.3954], ["O", "4e", 0.4969, 0.587, 0.8668]]}}, "notes_on_the_results": {"notes": ["DFT reaches this structure both by itself and after a learned potential has taken the relaxation's first steps. No distortion of lower symmetry was looked for, except any that an order of spins or orbitals brings, so the crystal may be unstable against one.", "Through its 7 O, Ca shares edges with 1 Ca, 3 Cu and 1 V, and corners with 1 Cu and 5 V. Through its 5 O, Cu1 shares edges with 2 Ca, and corners with 1 Ca, 1 Cu (Cu–O–Cu 122°) and 5 V. Through its 4 O, Cu2 shares an edge with 1 Ca, and corners with 1 Cu (Cu–O–Cu 122°) and 4 V. Through its 4 O, V1 shares corners with 3 Ca and 4 Cu. Through its 4 O, V2 shares an edge with 1 Ca, and corners with 2 Ca and 5 Cu.", "No other structure of this formula was found to lie lower.", "The band gap is indirect, from Γ to the zone-boundary point k = (0.5, 0, 0). The least direct gap lies at the zone-boundary point k = (0.5, 0, 0). Here k is in the reciprocal axes of the conventional cell.", "Without a U, the gap in r²SCAN of a compound with moments on an open d shell can be several times too narrow."]}, "run_times": {"relaxation_and_ground_state": ["The learned potential PET-OMat, first guess at the structure, which DFT may not use (52 atoms): 14 s on 4 vCPUs (AMD EPYC).", "r²SCAN single point, 58 runs: from 15 s (52 atoms, 16 k-points, light settings) to 4.3 min (52 atoms, 75 k-points, spin-polarised) on 16 vCPUs, summing to 47 min.", "r²SCAN relaxation, 2 runs (52 atoms, spin-polarised, 6 steps): 42 s (16 k-points) and 50 s (12 k-points) on 16 vCPUs (Intel Xeon).", "r²SCAN single point with band energies, 3 runs (52 atoms, 75 k-points, spin-polarised): from 2.6 min (bands at 21 k-points) to 5.0 min (bands at 69 k-points) on 16 vCPUs (Intel Xeon), summing to 11 min.", "Together these used 16 vCPU-hours."]}}